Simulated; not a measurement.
{"material": "amorphous Al₀.₇Si₀.₃O₁N₀.₄₃ on GaN", "family": "amorphous insulators on GaN and silicon carbide", "design": {"channel": "GaN", "host": "Al", "guest": "Si", "share": 0.3, "nitrogen": 0.3}, "what": "one periodic stack of amorphous Al₀.₇Si₀.₃O₁N₀.₄₃ and GaN(0001), with two interfaces", "formula": "Al37Ga120H18N145O59Si16", "method": "Quenched from the melt with the learned potential PET-MAD, and partly relaxed in r²SCAN with the channel's inner planes held. The barriers use this stack's line-up, HSE06 edges for the channel, and dielectric-dependent PBE0 edges for the vibrating glass. The channel is two mirrored halves, whose backs are capped with hydrogen and face each other across a gap.", "check_against_measurements": {"summary": "Barriers for holes were compared with 18 photoemission values from three groups, mostly of simple oxides on GaN. A change of insulator within one group's values was 0.63 eV off, against 1.03 eV for predicting no change, but among the metal oxides alone it was hardly better than predicting no change. Barriers for electrons failed the same check (1.6 eV off, no better than no change), and oxynitrides, the interface's own dipole and the other properties are unchecked.", "properties": {"barrier for holes": {"bar": "missed, with an error in a change of 0.63 eV, where 0.5 was allowed and predicting no change gives 1.03", "least_change_taken_as_resolved": "0.65 eV"}}, "failed": {"barrier for electrons": "an error in a change of 1.63 eV, against a bar of 0.50 and 1.60 for predicting no change"}}, "known_limit": "Against 12 measured cases on GaN and SiC, ten of this method's conduction edges were within about 0.8 eV, as often high as low. MgO's was about 3 eV too low, and that of an oxide of Al and Ti 1.5 eV too high. So a change in the barrier for electrons between insulators was no better than predicting none.", "caveats": ["By our own rule, a cell is partly crystallised if its cations' strongest Bragg peak is over half a perfect crystal's. Glassy ones have 0.15 to 0.4 of it, and some lie between.", "The hybrid's gaps of these glasses can miss those of real films by about 2 eV either way. Silica's is 9.9 eV against a measured 8.9 (Afanas'ev and Stesmans, 2000), and MgO's barriers on GaN are 2.3 eV for holes and 0.1 for electrons, against a measured 1.2 and 2.8 (Supardan and colleagues, 2019)."], "against_photoemission": "This very pair wasn't compared. In the check's Al₂O₃ on GaN, the insulator's conduction edge over the channel's valence edge is 0.13 eV above the median of 3 series of measurements (whose values span 0.8 eV), and the barrier for holes is within 0.1 eV of the median of 2 series of measurements (whose values span 0.8 eV). Nitrogen moves the valence edge, and this design may miss by another amount.", "quench_ps": 13.8, "partly_crystallised": false, "strongest_bragg_peak_of_the_cations": 0.213, "barriers_ev": {"electrons": 2.755, "holes": 0.206}, "r2scan_gap_at_one_k_point_ev": 0.624, "largest_force_left_ev_angstrom": 0.11, "structure_from_learned_potential": {"lattice_angstrom": [[9.567, 5.524, 0.0], [-9.567, 5.524, 0.0], [0.0, 0.0, 45.369]], "sites_fractional": [["Ga", 0.003, 0.5081, 0.6168], ["Ga", 0.1613, 0.8362, 0.6173], ["Ga", 0.9942, 0.9963, 0.6196], ["Ga", 0.162, 0.3402, 0.6223], ["Ga", 0.3385, 0.6766, 0.6191], ["Ga", 0.3351, 0.1744, 0.6179], ["Ga", 0.4956, 0.5023, 0.6163], ["Ga", 0.6642, 0.8328, 0.6197], ["Ga", 0.4946, 0.0036, 0.6154], ["Ga", 0.6644, 0.3407, 0.6142], ["Ga", 0.8301, 0.6624, 0.617], ["Ga", 0.8284, 0.1755, 0.6152], ["N", 0.1731, 0.6775, 0.6034], ["N", 0.3267, 0.0034, 0.6035], ["N", 0.1611, 0.1693, 0.6077], ["N", 0.3278, 0.5029, 0.6047], ["N", 0.5036, 0.8393, 0.6044], ["N", 0.4957, 0.3381, 0.6021], ["N", 0.6657, 0.6694, 0.6042], ["N", 0.8303, 0.0034, 0.6066], ["N", 0.6609, 0.1695, 0.6021], ["N", 0.8354, 0.501, 0.6021], ["N", 0.9946, 0.8336, 0.6039], ["N", 0.9994, 0.3376, 0.6036], ["Ga", 0.1682, 0.6685, 0.5609], ["Ga", 0.332, 0.0003, 0.5606], ["Ga", 0.1657, 0.1677, 0.5624], ["Ga", 0.3315, 0.4998, 0.5616], ["Ga", 0.5002, 0.8332, 0.5611], ["Ga", 0.4989, 0.3337, 0.5599], ["Ga", 0.6667, 0.667, 0.561], ["Ga", 0.8329, 0.9997, 0.5616], ["Ga", 0.666, 0.1669, 0.5598], ["Ga", 0.8344, 0.5002, 0.5599], ["Ga", 0.9996, 0.8334, 0.5609], ["Ga", 0.0012, 0.3346, 0.5609], ["N", 0.0, 0.5, 0.5471], ["N", 0.1667, 0.8333, 0.5471], ["N", 0.0, 0.0, 0.5471], ["N", 0.1667, 0.3333, 0.5471], ["N", 0.3333, 0.6667, 0.5471], ["N", 0.3333, 0.1667, 0.5471], ["N", 0.5, 0.5, 0.5471], ["N", 0.6667, 0.8333, 0.5471], ["N", 0.5, 0.0, 0.5471], ["N", 0.6667, 0.3333, 0.5471], ["N", 0.8333, 0.6667, 0.5471], ["N", 0.8333, 0.1667, 0.5471], ["Ga", 0.0, 0.5, 0.5039], ["Ga", 0.1667, 0.8333, 0.5039], ["Ga", 0.0, 0.0, 0.5039], ["Ga", 0.1667, 0.3333, 0.5039], ["Ga", 0.3333, 0.6667, 0.5039], ["Ga", 0.3333, 0.1667, 0.5039], ["Ga", 0.5, 0.5, 0.5039], ["Ga", 0.6667, 0.8333, 0.5039], ["Ga", 0.5, 0.0, 0.5039], ["Ga", 0.6667, 0.3333, 0.5039], ["Ga", 0.8333, 0.6667, 0.5039], ["Ga", 0.8333, 0.1667, 0.5039], ["N", 0.1667, 0.6667, 0.4898], ["N", 0.3333, 1.0, 0.4898], ["N", 0.1667, 0.1667, 0.4898], ["N", 0.3333, 0.5, 0.4898], ["N", 0.5, 0.8333, 0.4898], ["N", 0.5, 0.3333, 0.4898], ["N", 0.6667, 0.6667, 0.4898], ["N", 0.8333, 1.0, 0.4898], ["N", 0.6667, 0.1667, 0.4898], ["N", 0.8333, 0.5, 0.4898], ["N", 0.0, 0.8333, 0.4898], ["N", 1.0, 0.3333, 0.4898], ["Ga", 0.1667, 0.6667, 0.4467], ["Ga", 0.3333, 1.0, 0.4467], ["Ga", 0.1667, 0.1667, 0.4467], ["Ga", 0.3333, 0.5, 0.4467], ["Ga", 0.5, 0.8333, 0.4467], ["Ga", 0.5, 0.3333, 0.4467], ["Ga", 0.6667, 0.6667, 0.4467], ["Ga", 0.8333, 1.0, 0.4467], ["Ga", 0.6667, 0.1667, 0.4467], ["Ga", 0.8333, 0.5, 0.4467], ["Ga", 0.0, 0.8333, 0.4467], ["Ga", 1.0, 0.3333, 0.4467], ["N", 0.0, 0.5, 0.4326], ["N", 0.1667, 0.8333, 0.4326], ["N", 0.0, 0.0, 0.4326], ["N", 0.1667, 0.3333, 0.4326], ["N", 0.3333, 0.6667, 0.4326], ["N", 0.3333, 0.1667, 0.4326], ["N", 0.5, 0.5, 0.4326], ["N", 0.6667, 0.8333, 0.4326], ["N", 0.5, 0.0, 0.4326], ["N", 0.6667, 0.3333, 0.4326], ["N", 0.8333, 0.6667, 0.4326], ["N", 0.8333, 0.1667, 0.4326], ["Ga", 0.0, 0.5, 0.3894], ["Ga", 0.1667, 0.8333, 0.3894], ["Ga", 0.0, 0.0, 0.3894], ["Ga", 0.1667, 0.3333, 0.3894], ["Ga", 0.3333, 0.6667, 0.3894], ["Ga", 0.3333, 0.1667, 0.3894], ["Ga", 0.5, 0.5, 0.3894], ["Ga", 0.6667, 0.8333, 0.3894], ["Ga", 0.5, 0.0, 0.3894], ["Ga", 0.6667, 0.3333, 0.3894], ["Ga", 0.8333, 0.6667, 0.3894], ["Ga", 0.8333, 0.1667, 0.3894], ["N", 0.1667, 0.6667, 0.3753], ["N", 0.3333, 1.0, 0.3753], ["N", 0.1667, 0.1667, 0.3753], ["N", 0.3333, 0.5, 0.3753], ["N", 0.5, 0.8333, 0.3753], ["N", 0.5, 0.3333, 0.3753], ["N", 0.6667, 0.6667, 0.3753], ["N", 0.8333, 1.0, 0.3753], ["N", 0.6667, 0.1667, 0.3753], ["N", 0.8333, 0.5, 0.3753], ["N", 0.0, 0.8333, 0.3753], ["N", 1.0, 0.3333, 0.3753], ["H", 0.3333, 1.0, 0.3529], ["H", 0.1667, 0.1667, 0.3529], ["H", 0.3333, 0.5, 0.3529], ["H", 0.5, 0.8333, 0.3529], ["H", 0.6667, 0.6667, 0.3529], ["H", 0.6667, 0.1667, 0.3529], ["H", 0.8333, 0.5, 0.3529], ["H", 0.0, 0.8333, 0.3529], ["H", 1.0, 0.3333, 0.3529], ["Ga", 0.01, 0.5017, 0.9993], ["Ga", 0.1754, 0.8411, 0.0019], ["Ga", 0.0028, 0.9979, 0.0019], ["Ga", 0.1707, 0.3298, 0.0001], ["Ga", 0.3369, 0.6707, 0.0007], ["Ga", 0.3451, 0.1765, 0.0013], ["Ga", 0.5082, 0.5118, 0.9962], ["Ga", 0.6704, 0.8362, 0.0026], ["Ga", 0.5065, 0.0075, 0.0011], ["Ga", 0.678, 0.3427, 0.9977], ["Ga", 0.8485, 0.6722, 0.9985], ["Ga", 0.8358, 0.1677, 0.0002], ["N", 0.1714, 0.6715, 0.0142], ["N", 0.3415, 0.0078, 0.0152], ["N", 0.1714, 0.1653, 0.0142], ["N", 0.3369, 0.4999, 0.0131], ["N", 0.5042, 0.8383, 0.0148], ["N", 0.5109, 0.3466, 0.0126], ["N", 0.6779, 0.6708, 0.0126], ["N", 0.8374, 0.0024, 0.0149], ["N", 0.6726, 0.1723, 0.0146], ["N", 0.8449, 0.5064, 0.0139], ["N", 0.0067, 0.8354, 0.0153], ["N", 0.0056, 0.3332, 0.0139], ["Ga", 0.1667, 0.6667, 0.0573], ["Ga", 0.3345, 0.0011, 0.0578], ["Ga", 0.1674, 0.1666, 0.0575], ["Ga", 0.3343, 0.4996, 0.0566], ["Ga", 0.5001, 0.8342, 0.0577], ["Ga", 0.5028, 0.3364, 0.0563], ["Ga", 0.6682, 0.666, 0.0566], ["Ga", 0.8338, 0.0008, 0.0578], ["Ga", 0.6676, 0.168, 0.0572], ["Ga", 0.8347, 0.5007, 0.0566], ["Ga", 0.0, 0.8326, 0.0578], ["Ga", 0.0006, 0.3335, 0.0571], ["N", 0.0, 0.5, 0.0714], ["N", 0.1667, 0.8333, 0.0714], ["N", 0.0, 0.0, 0.0714], ["N", 0.1667, 0.3333, 0.0714], ["N", 0.3333, 0.6667, 0.0714], ["N", 0.3333, 0.1667, 0.0714], ["N", 0.5, 0.5, 0.0714], ["N", 0.6667, 0.8333, 0.0714], ["N", 0.5, 0.0, 0.0714], ["N", 0.6667, 0.3333, 0.0714], ["N", 0.8333, 0.6667, 0.0714], ["N", 0.8333, 0.1667, 0.0714], ["Ga", 0.0, 0.5, 0.1145], ["Ga", 0.1667, 0.8333, 0.1145], ["Ga", 0.0, 0.0, 0.1145], ["Ga", 0.1667, 0.3333, 0.1145], ["Ga", 0.3333, 0.6667, 0.1145], ["Ga", 0.3333, 0.1667, 0.1145], ["Ga", 0.5, 0.5, 0.1145], ["Ga", 0.6667, 0.8333, 0.1145], ["Ga", 0.5, 0.0, 0.1145], ["Ga", 0.6667, 0.3333, 0.1145], ["Ga", 0.8333, 0.6667, 0.1145], ["Ga", 0.8333, 0.1667, 0.1145], ["N", 0.1667, 0.6667, 0.1286], ["N", 0.3333, 1.0, 0.1286], ["N", 0.1667, 0.1667, 0.1286], ["N", 0.3333, 0.5, 0.1286], ["N", 0.5, 0.8333, 0.1286], ["N", 0.5, 0.3333, 0.1286], ["N", 0.6667, 0.6667, 0.1286], ["N", 0.8333, 1.0, 0.1286], ["N", 0.6667, 0.1667, 0.1286], ["N", 0.8333, 0.5, 0.1286], ["N", 0.0, 0.8333, 0.1286], ["N", 1.0, 0.3333, 0.1286], ["Ga", 0.1667, 0.6667, 0.1717], ["Ga", 0.3333, 1.0, 0.1717], ["Ga", 0.1667, 0.1667, 0.1717], ["Ga", 0.3333, 0.5, 0.1717], ["Ga", 0.5, 0.8333, 0.1717], ["Ga", 0.5, 0.3333, 0.1717], ["Ga", 0.6667, 0.6667, 0.1717], ["Ga", 0.8333, 1.0, 0.1717], ["Ga", 0.6667, 0.1667, 0.1717], ["Ga", 0.8333, 0.5, 0.1717], ["Ga", 0.0, 0.8333, 0.1717], ["Ga", 1.0, 0.3333, 0.1717], ["N", 0.0, 0.5, 0.1858], ["N", 0.1667, 0.8333, 0.1858], ["N", 0.0, 0.0, 0.1858], ["N", 0.1667, 0.3333, 0.1858], ["N", 0.3333, 0.6667, 0.1858], ["N", 0.3333, 0.1667, 0.1858], ["N", 0.5, 0.5, 0.1858], ["N", 0.6667, 0.8333, 0.1858], ["N", 0.5, 0.0, 0.1858], ["N", 0.6667, 0.3333, 0.1858], ["N", 0.8333, 0.6667, 0.1858], ["N", 0.8333, 0.1667, 0.1858], ["Ga", 0.0, 0.5, 0.229], ["Ga", 0.1667, 0.8333, 0.229], ["Ga", 0.0, 0.0, 0.229], ["Ga", 0.1667, 0.3333, 0.229], ["Ga", 0.3333, 0.6667, 0.229], ["Ga", 0.3333, 0.1667, 0.229], ["Ga", 0.5, 0.5, 0.229], ["Ga", 0.6667, 0.8333, 0.229], ["Ga", 0.5, 0.0, 0.229], ["Ga", 0.6667, 0.3333, 0.229], ["Ga", 0.8333, 0.6667, 0.229], ["Ga", 0.8333, 0.1667, 0.229], ["N", 0.1667, 0.6667, 0.2431], ["N", 0.3333, 1.0, 0.2431], ["N", 0.1667, 0.1667, 0.2431], ["N", 0.3333, 0.5, 0.2431], ["N", 0.5, 0.8333, 0.2431], ["N", 0.5, 0.3333, 0.2431], ["N", 0.6667, 0.6667, 0.2431], ["N", 0.8333, 1.0, 0.2431], ["N", 0.6667, 0.1667, 0.2431], ["N", 0.8333, 0.5, 0.2431], ["N", 0.0, 0.8333, 0.2431], ["N", 1.0, 0.3333, 0.2431], ["H", 0.3333, 1.0, 0.2656], ["H", 0.1667, 0.1667, 0.2656], ["H", 0.3333, 0.5, 0.2656], ["H", 0.5, 0.8333, 0.2656], ["H", 0.6667, 0.6667, 0.2656], ["H", 0.6667, 0.1667, 0.2656], ["H", 0.8333, 0.5, 0.2656], ["H", 0.0, 0.8333, 0.2656], ["H", 1.0, 0.3333, 0.2656], ["Al", 0.6189, 0.4985, 0.79], ["Al", 0.7555, 0.2977, 0.7306], ["Al", 0.165, 0.3658, 0.8905], ["O", 0.2875, 0.8384, 0.8192], ["Al", 0.8024, 0.916, 0.685], ["N", 0.6253, 0.8391, 0.7707], ["O", 0.8789, 0.4883, 0.7041], ["O", 0.0448, 0.9419, 0.8155], ["O", 0.8396, 0.6237, 0.6551], ["O", 0.5067, 0.0492, 0.9604], ["N", 0.8322, 0.1504, 0.9575], ["O", 0.1575, 0.2353, 0.805], ["Si", 0.3607, 0.9943, 0.8326], ["Al", 0.3555, 0.7808, 0.6991], ["Al", 0.5128, 0.3578, 0.6757], ["Al", 0.5262, 0.1294, 0.8851], ["Al", 0.033, 0.8565, 0.9414], ["O", 0.4966, 0.3418, 0.7641], ["O", 0.6556, 0.8044, 0.6617], ["O", 0.2522, 0.0147, 0.8566], ["Si", 0.4028, 0.1705, 0.7722], ["N", 0.1318, 0.2479, 0.7351], ["Al", 0.6478, 0.0017, 0.8388], ["N", 0.0889, 0.6256, 0.8539], ["Al", 0.831, 0.2089, 0.8837], ["O", 0.8204, 0.5958, 0.8612], ["Si", 0.1814, 0.5385, 0.6698], ["O", 0.357, 0.1913, 0.9599], ["Al", 0.5925, 0.7249, 0.8024], ["O", 0.9536, 0.6657, 0.7932], ["O", 0.507, 0.7633, 0.9121], ["N", 0.5498, 0.3032, 0.8733], ["Si", 0.7305, 0.6712, 0.851], ["O", 0.6406, 0.3328, 0.6544], ["Al", 0.0197, 0.445, 0.8429], ["Al", 0.2502, 0.2304, 0.9361], ["O", 0.247, 0.1237, 0.7579], ["O", 0.9489, 0.9291, 0.6609], ["N", 0.6427, 0.3746, 0.8151], ["O", 0.8242, 0.8267, 0.8641], ["O", 0.7457, 0.8339, 0.7198], ["O", 0.4487, 0.0699, 0.7556], ["O", 0.5186, 0.5712, 0.9565], ["Al", 0.0034, 0.3075, 0.9441], ["O", 0.6882, 0.5941, 0.7542], ["O", 0.4882, 0.0303, 0.6555], ["N", 0.5158, 0.048, 0.8497], ["O", 0.6541, 0.8439, 0.96], ["O", 0.0561, 0.066, 0.8674], ["Al", 0.8254, 0.9819, 0.9463], ["O", 0.3668, 0.1898, 0.6586], ["N", 0.3792, 0.1315, 0.8099], ["O", 0.343, 0.934, 0.7046], ["O", 0.1717, 0.0355, 0.698], ["Al", 0.6417, 0.1841, 0.6686], ["Al", 0.7576, 0.294, 0.8181], ["O", 0.4755, 0.5376, 0.7991], ["N", 0.7482, 0.6971, 0.8126], ["O", 0.9303, 0.8625, 0.7665], ["O", 0.3944, 0.9942, 0.9085], ["O", 0.6598, 0.5047, 0.6989], ["N", 0.9331, 0.756, 0.705], ["O", 0.8738, 0.509, 0.9052], ["O", 0.0777, 0.5757, 0.758], ["N", 0.3526, 0.671, 0.6622], ["Al", 0.1774, 0.1163, 0.8319], ["O", 0.1884, 0.6043, 0.7039], ["N", 0.8329, 0.3323, 0.8566], ["O", 0.9078, 0.6784, 0.9575], ["O", 0.7183, 0.116, 0.8066], ["Si", 0.253, 0.6965, 0.8394], ["Al", 0.1043, 0.1567, 0.7708], ["Al", 0.8299, 0.7549, 0.7388], ["Si", 0.5281, 0.0414, 0.7274], ["O", 0.1889, 0.8902, 0.9622], ["O", 0.8732, 0.9705, 0.9112], ["Al", 0.9542, 0.2552, 0.678], ["Si", 0.1955, 0.6009, 0.939], ["Si", 0.4891, 0.2851, 0.8339], ["N", 0.7945, 0.0563, 0.8632], ["N", 0.6018, 0.194, 0.706], ["N", 0.0338, 0.4906, 0.9565], ["N", 0.2983, 0.3249, 0.9024], ["Al", 0.5373, 0.4824, 0.7303], ["O", 0.1626, 0.8813, 0.6588], ["O", 0.6799, 0.171, 0.9067], ["O", 0.6936, 0.1217, 0.7464], ["N", 0.7191, 0.3526, 0.9577], ["O", 0.133, 0.3768, 0.8527], ["N", 0.8948, 0.0931, 0.6975], ["O", 0.9398, 0.4185, 0.8058], ["Al", 0.3301, 0.0265, 0.6748], ["O", 0.0573, 0.5569, 0.6552], ["O", 0.4904, 0.4948, 0.6573], ["Al", 0.7481, 0.4201, 0.8744], ["Si", 0.5829, 0.7853, 0.7349], ["N", 0.1323, 0.3671, 0.6635], ["Al", 0.9914, 0.6568, 0.8819], ["O", 0.2063, 0.502, 0.915], ["Al", 0.7293, 0.0322, 0.774], ["O", 0.9396, 0.3198, 0.7191], ["O", 0.9853, 0.2719, 0.9055], ["Al", 0.2878, 0.4248, 0.8212], ["N", 0.3673, 0.7497, 0.8673], ["Al", 0.5012, 0.6412, 0.6773], ["Al", 0.5132, 0.7219, 0.8699], ["O", 0.5886, 0.8201, 0.8339], ["Al", 0.4446, 0.3998, 0.8777], ["O", 0.2656, 0.5796, 0.8186], ["Al", 0.3622, 0.8147, 0.9025], ["O", 0.8093, 0.4156, 0.7605], ["Si", 0.0481, 0.8908, 0.6828], ["N", 0.3479, 0.6824, 0.9596], ["N", 0.4924, 0.6222, 0.7181], ["O", 0.9549, 0.9464, 0.9622], ["Al", 0.6801, 0.1799, 0.9464], ["O", 0.1421, 0.2799, 0.9586], ["O", 0.0293, 0.8148, 0.9008], ["Si", 0.8275, 0.5907, 0.6894], ["N", 0.5212, 0.8827, 0.7186], ["Si", 0.8824, 0.9828, 0.8757], ["Si", 0.9263, 0.7995, 0.7992], ["Si", 0.9625, 0.1775, 0.7293], ["Al", 0.244, 0.1909, 0.7203], ["Al", 0.0303, 0.5147, 0.7233], ["N", 0.5672, 0.5899, 0.8668], ["O", 0.4099, 0.3252, 0.7088], ["Si", 0.9473, 0.5272, 0.7798], ["Al", 0.3405, 0.0302, 0.9444], ["N", 0.3569, 0.3205, 0.8412], ["O", 0.8078, 0.2125, 0.6553], ["O", 0.9116, 0.109, 0.7631], ["Si", 0.5037, 0.7042, 0.9461], ["Al", 0.8721, 0.5072, 0.9441], ["O", 0.1825, 0.0469, 0.9234], ["O", 0.1968, 0.7258, 0.9197], ["Al", 0.1407, 0.9873, 0.8869]]}, "structure_after_r2scan": {"lattice_angstrom": [[9.567, 5.524, 0.0], [-9.567, 5.524, 0.0], [0.0, 0.0, 45.369]], "sites_fractional": [["Ga", 0.0013, 0.5043, 0.6169], ["Ga", 0.1587, 0.8322, 0.6172], ["Ga", 0.9929, 0.9935, 0.6187], ["Ga", 0.1581, 0.3346, 0.6223], ["Ga", 0.3354, 0.6714, 0.6203], ["Ga", 0.3334, 0.1701, 0.6181], ["Ga", 0.4931, 0.4982, 0.617], ["Ga", 0.663, 0.8282, 0.6212], ["Ga", 0.4922, 0.9992, 0.6158], ["Ga", 0.6633, 0.3372, 0.6155], ["Ga", 0.8282, 0.6598, 0.6169], ["Ga", 0.8256, 0.1709, 0.6156], ["N", 0.1717, 0.6742, 0.6036], ["N", 0.3249, 0.9996, 0.6034], ["N", 0.1605, 0.1663, 0.607], ["N", 0.3253, 0.499, 0.605], ["N", 0.5017, 0.8345, 0.6052], ["N", 0.4953, 0.3352, 0.6026], ["N", 0.6631, 0.6657, 0.6044], ["N", 0.8275, 0.9992, 0.6063], ["N", 0.6587, 0.1663, 0.6024], ["N", 0.8332, 0.4973, 0.6023], ["N", 0.9929, 0.8299, 0.6034], ["N", 0.9961, 0.3334, 0.6035], ["Ga", 0.1683, 0.6682, 0.5611], ["Ga", 0.3318, 1.0, 0.5608], ["Ga", 0.1658, 0.1676, 0.5624], ["Ga", 0.3312, 0.4995, 0.5619], ["Ga", 0.5002, 0.8325, 0.5617], ["Ga", 0.4992, 0.3337, 0.5603], ["Ga", 0.6662, 0.6667, 0.5613], ["Ga", 0.832, 0.9991, 0.5619], ["Ga", 0.6657, 0.1668, 0.5601], ["Ga", 0.8339, 0.4996, 0.5602], ["Ga", 0.9994, 0.8327, 0.5608], ["Ga", 0.0007, 0.334, 0.5611], ["N", 0.0, 0.5, 0.5471], ["N", 0.1667, 0.8333, 0.5471], ["N", 0.0, 0.0, 0.5471], ["N", 0.1667, 0.3333, 0.5471], ["N", 0.3333, 0.6667, 0.5471], ["N", 0.3333, 0.1667, 0.5471], ["N", 0.5, 0.5, 0.5471], ["N", 0.6667, 0.8333, 0.5471], ["N", 0.5, 0.0, 0.5471], ["N", 0.6667, 0.3333, 0.5471], ["N", 0.8333, 0.6667, 0.5471], ["N", 0.8333, 0.1667, 0.5471], ["Ga", 0.0, 0.5, 0.5039], ["Ga", 0.1667, 0.8333, 0.5039], ["Ga", 0.0, 0.0, 0.5039], ["Ga", 0.1667, 0.3333, 0.5039], ["Ga", 0.3333, 0.6667, 0.5039], ["Ga", 0.3333, 0.1667, 0.5039], ["Ga", 0.5, 0.5, 0.5039], ["Ga", 0.6667, 0.8333, 0.5039], ["Ga", 0.5, 0.0, 0.5039], ["Ga", 0.6667, 0.3333, 0.5039], ["Ga", 0.8333, 0.6667, 0.5039], ["Ga", 0.8333, 0.1667, 0.5039], ["N", 0.1667, 0.6667, 0.4898], ["N", 0.3333, 1.0, 0.4898], ["N", 0.1667, 0.1667, 0.4898], ["N", 0.3333, 0.5, 0.4898], ["N", 0.5, 0.8333, 0.4898], ["N", 0.5, 0.3333, 0.4898], ["N", 0.6667, 0.6667, 0.4898], ["N", 0.8333, 1.0, 0.4898], ["N", 0.6667, 0.1667, 0.4898], ["N", 0.8333, 0.5, 0.4898], ["N", 0.0, 0.8333, 0.4898], ["N", 1.0, 0.3333, 0.4898], ["Ga", 0.1667, 0.6667, 0.4467], ["Ga", 0.3333, 1.0, 0.4467], ["Ga", 0.1667, 0.1667, 0.4467], ["Ga", 0.3333, 0.5, 0.4467], ["Ga", 0.5, 0.8333, 0.4467], ["Ga", 0.5, 0.3333, 0.4467], ["Ga", 0.6667, 0.6667, 0.4467], ["Ga", 0.8333, 1.0, 0.4467], ["Ga", 0.6667, 0.1667, 0.4467], ["Ga", 0.8333, 0.5, 0.4467], ["Ga", 0.0, 0.8333, 0.4467], ["Ga", 1.0, 0.3333, 0.4467], ["N", 0.0, 0.5, 0.4326], ["N", 0.1667, 0.8333, 0.4326], ["N", 0.0, 0.0, 0.4326], ["N", 0.1667, 0.3333, 0.4326], ["N", 0.3333, 0.6667, 0.4326], ["N", 0.3333, 0.1667, 0.4326], ["N", 0.5, 0.5, 0.4326], ["N", 0.6667, 0.8333, 0.4326], ["N", 0.5, 0.0, 0.4326], ["N", 0.6667, 0.3333, 0.4326], ["N", 0.8333, 0.6667, 0.4326], ["N", 0.8333, 0.1667, 0.4326], ["Ga", 0.0, 0.5, 0.3894], ["Ga", 0.1667, 0.8333, 0.3894], ["Ga", 0.0, 0.0, 0.3894], ["Ga", 0.1667, 0.3333, 0.3894], ["Ga", 0.3333, 0.6667, 0.3894], ["Ga", 0.3333, 0.1667, 0.3894], ["Ga", 0.5, 0.5, 0.3894], ["Ga", 0.6667, 0.8333, 0.3894], ["Ga", 0.5, 0.0, 0.3894], ["Ga", 0.6667, 0.3333, 0.3894], ["Ga", 0.8333, 0.6667, 0.3894], ["Ga", 0.8333, 0.1667, 0.3894], ["N", 0.1667, 0.6667, 0.3753], ["N", 0.3333, 1.0, 0.3753], ["N", 0.1667, 0.1667, 0.3753], ["N", 0.3333, 0.5, 0.3753], ["N", 0.5, 0.8333, 0.3753], ["N", 0.5, 0.3333, 0.3753], ["N", 0.6667, 0.6667, 0.3753], ["N", 0.8333, 1.0, 0.3753], ["N", 0.6667, 0.1667, 0.3753], ["N", 0.8333, 0.5, 0.3753], ["N", 0.0, 0.8333, 0.3753], ["N", 1.0, 0.3333, 0.3753], ["H", 0.3333, 1.0, 0.3529], ["H", 0.1667, 0.1667, 0.3529], ["H", 0.3333, 0.5, 0.3529], ["H", 0.5, 0.8333, 0.3529], ["H", 0.6667, 0.6667, 0.3529], ["H", 0.6667, 0.1667, 0.3529], ["H", 0.8333, 0.5, 0.3529], ["H", 0.0, 0.8333, 0.3529], ["H", 1.0, 0.3333, 0.3529], ["Ga", 0.0062, 0.4976, 0.0003], ["Ga", 0.1721, 0.8364, 0.0021], ["Ga", 0.0006, 0.9943, 0.0021], ["Ga", 0.1676, 0.3247, 0.0002], ["Ga", 0.3337, 0.666, 0.0008], ["Ga", 0.3421, 0.1716, 0.0013], ["Ga", 0.5056, 0.5082, 0.9968], ["Ga", 0.6684, 0.8334, 0.0024], ["Ga", 0.5041, 0.0034, 0.0013], ["Ga", 0.6745, 0.3377, 0.9979], ["Ga", 0.8452, 0.6684, 0.9986], ["Ga", 0.835, 0.1651, 0.9997], ["N", 0.1695, 0.668, 0.0147], ["N", 0.3389, 0.0037, 0.0153], ["N", 0.1696, 0.1613, 0.0146], ["N", 0.3341, 0.4957, 0.0134], ["N", 0.5017, 0.8342, 0.0148], ["N", 0.5075, 0.3425, 0.0127], ["N", 0.6756, 0.6683, 0.0129], ["N", 0.8354, 0.9992, 0.015], ["N", 0.6709, 0.1683, 0.0148], ["N", 0.8411, 0.5028, 0.0143], ["N", 0.0042, 0.8314, 0.0156], ["N", 0.0039, 0.3296, 0.0144], ["Ga", 0.1666, 0.6665, 0.0574], ["Ga", 0.3342, 0.0007, 0.0578], ["Ga", 0.1671, 0.1661, 0.0575], ["Ga", 0.3337, 0.4989, 0.0566], ["Ga", 0.4999, 0.8339, 0.0576], ["Ga", 0.5022, 0.3359, 0.0562], ["Ga", 0.6681, 0.6659, 0.0565], ["Ga", 0.8335, 0.0006, 0.0576], ["Ga", 0.6675, 0.1675, 0.0571], ["Ga", 0.8342, 0.5004, 0.0568], ["Ga", 0.9997, 0.8322, 0.0578], ["Ga", 0.0003, 0.3327, 0.0571], ["N", 0.0, 0.5, 0.0714], ["N", 0.1667, 0.8333, 0.0714], ["N", 0.0, 0.0, 0.0714], ["N", 0.1667, 0.3333, 0.0714], ["N", 0.3333, 0.6667, 0.0714], ["N", 0.3333, 0.1667, 0.0714], ["N", 0.5, 0.5, 0.0714], ["N", 0.6667, 0.8333, 0.0714], ["N", 0.5, 0.0, 0.0714], ["N", 0.6667, 0.3333, 0.0714], ["N", 0.8333, 0.6667, 0.0714], ["N", 0.8333, 0.1667, 0.0714], ["Ga", 0.0, 0.5, 0.1145], ["Ga", 0.1667, 0.8333, 0.1145], ["Ga", 0.0, 0.0, 0.1145], ["Ga", 0.1667, 0.3333, 0.1145], ["Ga", 0.3333, 0.6667, 0.1145], ["Ga", 0.3333, 0.1667, 0.1145], ["Ga", 0.5, 0.5, 0.1145], ["Ga", 0.6667, 0.8333, 0.1145], ["Ga", 0.5, 0.0, 0.1145], ["Ga", 0.6667, 0.3333, 0.1145], ["Ga", 0.8333, 0.6667, 0.1145], ["Ga", 0.8333, 0.1667, 0.1145], ["N", 0.1667, 0.6667, 0.1286], ["N", 0.3333, 1.0, 0.1286], ["N", 0.1667, 0.1667, 0.1286], ["N", 0.3333, 0.5, 0.1286], ["N", 0.5, 0.8333, 0.1286], ["N", 0.5, 0.3333, 0.1286], ["N", 0.6667, 0.6667, 0.1286], ["N", 0.8333, 1.0, 0.1286], ["N", 0.6667, 0.1667, 0.1286], ["N", 0.8333, 0.5, 0.1286], ["N", 0.0, 0.8333, 0.1286], ["N", 1.0, 0.3333, 0.1286], ["Ga", 0.1667, 0.6667, 0.1717], ["Ga", 0.3333, 1.0, 0.1717], ["Ga", 0.1667, 0.1667, 0.1717], ["Ga", 0.3333, 0.5, 0.1717], ["Ga", 0.5, 0.8333, 0.1717], ["Ga", 0.5, 0.3333, 0.1717], ["Ga", 0.6667, 0.6667, 0.1717], ["Ga", 0.8333, 1.0, 0.1717], ["Ga", 0.6667, 0.1667, 0.1717], ["Ga", 0.8333, 0.5, 0.1717], ["Ga", 0.0, 0.8333, 0.1717], ["Ga", 1.0, 0.3333, 0.1717], ["N", 0.0, 0.5, 0.1858], ["N", 0.1667, 0.8333, 0.1858], ["N", 0.0, 0.0, 0.1858], ["N", 0.1667, 0.3333, 0.1858], ["N", 0.3333, 0.6667, 0.1858], ["N", 0.3333, 0.1667, 0.1858], ["N", 0.5, 0.5, 0.1858], ["N", 0.6667, 0.8333, 0.1858], ["N", 0.5, 0.0, 0.1858], ["N", 0.6667, 0.3333, 0.1858], ["N", 0.8333, 0.6667, 0.1858], ["N", 0.8333, 0.1667, 0.1858], ["Ga", 0.0, 0.5, 0.229], ["Ga", 0.1667, 0.8333, 0.229], ["Ga", 0.0, 0.0, 0.229], ["Ga", 0.1667, 0.3333, 0.229], ["Ga", 0.3333, 0.6667, 0.229], ["Ga", 0.3333, 0.1667, 0.229], ["Ga", 0.5, 0.5, 0.229], ["Ga", 0.6667, 0.8333, 0.229], ["Ga", 0.5, 0.0, 0.229], ["Ga", 0.6667, 0.3333, 0.229], ["Ga", 0.8333, 0.6667, 0.229], ["Ga", 0.8333, 0.1667, 0.229], ["N", 0.1667, 0.6667, 0.2431], ["N", 0.3333, 1.0, 0.2431], ["N", 0.1667, 0.1667, 0.2431], ["N", 0.3333, 0.5, 0.2431], ["N", 0.5, 0.8333, 0.2431], ["N", 0.5, 0.3333, 0.2431], ["N", 0.6667, 0.6667, 0.2431], ["N", 0.8333, 1.0, 0.2431], ["N", 0.6667, 0.1667, 0.2431], ["N", 0.8333, 0.5, 0.2431], ["N", 0.0, 0.8333, 0.2431], ["N", 1.0, 0.3333, 0.2431], ["H", 0.3333, 1.0, 0.2656], ["H", 0.1667, 0.1667, 0.2656], ["H", 0.3333, 0.5, 0.2656], ["H", 0.5, 0.8333, 0.2656], ["H", 0.6667, 0.6667, 0.2656], ["H", 0.6667, 0.1667, 0.2656], ["H", 0.8333, 0.5, 0.2656], ["H", 0.0, 0.8333, 0.2656], ["H", 1.0, 0.3333, 0.2656], ["Al", 0.6094, 0.4791, 0.7912], ["Al", 0.7399, 0.2651, 0.7334], ["Al", 0.1529, 0.3446, 0.8908], ["O", 0.2795, 0.818, 0.82], ["Al", 0.8031, 0.8903, 0.6875], ["N", 0.6095, 0.8159, 0.7726], ["O", 0.8922, 0.5089, 0.704], ["O", 0.0341, 0.9166, 0.8169], ["O", 0.8337, 0.6169, 0.6546], ["O", 0.502, 0.0408, 0.9608], ["N", 0.8311, 0.1465, 0.9573], ["O", 0.1459, 0.2144, 0.8059], ["Si", 0.3501, 0.9738, 0.8332], ["Al", 0.338, 0.7615, 0.7001], ["Al", 0.5074, 0.3493, 0.676], ["Al", 0.5168, 0.1115, 0.8854], ["Al", 0.0244, 0.8462, 0.9413], ["O", 0.4855, 0.3235, 0.7647], ["O", 0.6535, 0.7907, 0.6629], ["O", 0.2433, 0.9953, 0.8573], ["Si", 0.3899, 0.1525, 0.7731], ["N", 0.1221, 0.2366, 0.7358], ["Al", 0.6349, 0.9785, 0.8396], ["N", 0.0776, 0.6049, 0.8539], ["Al", 0.8191, 0.1867, 0.8842], ["O", 0.8099, 0.5745, 0.8622], ["Si", 0.1738, 0.5232, 0.6704], ["O", 0.3475, 0.1758, 0.9601], ["Al", 0.5801, 0.7018, 0.8039], ["O", 0.9417, 0.6417, 0.7941], ["O", 0.5013, 0.7506, 0.9122], ["N", 0.54, 0.2847, 0.8739], ["Si", 0.7203, 0.6497, 0.852], ["O", 0.6366, 0.3221, 0.6556], ["Al", 0.0071, 0.4241, 0.8433], ["Al", 0.2402, 0.2145, 0.9364], ["O", 0.2354, 0.1097, 0.7584], ["O", 0.9518, 0.9315, 0.6586], ["N", 0.6308, 0.3512, 0.8154], ["O", 0.8167, 0.8059, 0.8644], ["O", 0.727, 0.8222, 0.7226], ["O", 0.4324, 0.0502, 0.7561], ["O", 0.5169, 0.5673, 0.9575], ["Al", 0.0083, 0.3077, 0.9425], ["O", 0.6786, 0.5757, 0.755], ["O", 0.4825, 0.0211, 0.6558], ["N", 0.5052, 0.0283, 0.8503], ["O", 0.6498, 0.8398, 0.9602], ["O", 0.0453, 0.0468, 0.8676], ["Al", 0.8236, 0.9767, 0.9462], ["O", 0.3638, 0.1812, 0.6585], ["N", 0.3651, 0.1104, 0.8106], ["O", 0.3298, 0.9175, 0.7041], ["O", 0.1692, 0.0304, 0.6977], ["Al", 0.6357, 0.1718, 0.6698], ["Al", 0.7441, 0.2703, 0.8194], ["O", 0.4653, 0.5158, 0.8004], ["N", 0.737, 0.6739, 0.8134], ["O", 0.9203, 0.8411, 0.7678], ["O", 0.3859, 0.9764, 0.909], ["O", 0.6546, 0.4955, 0.699], ["N", 0.9094, 0.7655, 0.7028], ["O", 0.8678, 0.4916, 0.906], ["O", 0.0696, 0.553, 0.7594], ["N", 0.3453, 0.658, 0.6632], ["Al", 0.168, 0.0943, 0.8321], ["O", 0.178, 0.5831, 0.7048], ["N", 0.8217, 0.3112, 0.8574], ["O", 0.8993, 0.6697, 0.9579], ["O", 0.7084, 0.0938, 0.8078], ["Si", 0.2422, 0.6739, 0.8398], ["Al", 0.0951, 0.1446, 0.7713], ["Al", 0.8117, 0.7421, 0.7405], ["Si", 0.5115, 0.0184, 0.7287], ["O", 0.1814, 0.8754, 0.962], ["O", 0.867, 0.9472, 0.9119], ["Al", 0.9461, 0.2339, 0.6785], ["Si", 0.186, 0.5881, 0.9401], ["Si", 0.4783, 0.265, 0.8346], ["N", 0.7773, 0.0296, 0.8651], ["N", 0.592, 0.1729, 0.7073], ["N", 0.0262, 0.4852, 0.9585], ["N", 0.2903, 0.3129, 0.9034], ["Al", 0.5289, 0.4658, 0.7313], ["O", 0.1575, 0.8745, 0.6585], ["O", 0.6709, 0.1567, 0.9072], ["O", 0.6758, 0.0933, 0.7482], ["N", 0.7116, 0.3437, 0.9581], ["O", 0.1224, 0.3583, 0.8533], ["N", 0.8886, 0.0727, 0.6984], ["O", 0.9253, 0.3935, 0.8062], ["Al", 0.3255, 0.0174, 0.6751], ["O", 0.0561, 0.5484, 0.655], ["O", 0.4838, 0.4848, 0.6577], ["Al", 0.7386, 0.4, 0.8757], ["Si", 0.5641, 0.7642, 0.7369], ["N", 0.1231, 0.3516, 0.6636], ["Al", 0.9827, 0.6385, 0.8821], ["O", 0.1715, 0.463, 0.9195], ["Al", 0.7178, 0.0077, 0.7755], ["O", 0.9218, 0.3007, 0.7188], ["O", 0.9728, 0.2442, 0.9052], ["Al", 0.2772, 0.4041, 0.8221], ["N", 0.3545, 0.7209, 0.868], ["Al", 0.4946, 0.6295, 0.6789], ["Al", 0.5053, 0.7024, 0.8706], ["O", 0.5785, 0.798, 0.8351], ["Al", 0.4347, 0.3814, 0.8783], ["O", 0.2552, 0.5581, 0.8187], ["Al", 0.3552, 0.7986, 0.902], ["O", 0.8024, 0.3974, 0.7596], ["Si", 0.0447, 0.8911, 0.6815], ["N", 0.3421, 0.6726, 0.9596], ["N", 0.4811, 0.6026, 0.7194], ["O", 0.9505, 0.939, 0.963], ["Al", 0.676, 0.1721, 0.9465], ["O", 0.1354, 0.2662, 0.9597], ["O", 0.0222, 0.797, 0.9013], ["Si", 0.8216, 0.5905, 0.6892], ["N", 0.4972, 0.8574, 0.7212], ["Si", 0.8717, 0.9609, 0.8762], ["Si", 0.9157, 0.7761, 0.8004], ["Si", 0.9523, 0.1596, 0.7299], ["Al", 0.237, 0.1819, 0.7212], ["Al", 0.0184, 0.4967, 0.7244], ["N", 0.5588, 0.5709, 0.8683], ["O", 0.4046, 0.3111, 0.7092], ["Si", 0.9373, 0.5047, 0.7806], ["Al", 0.3337, 0.0157, 0.9445], ["N", 0.3464, 0.3003, 0.8421], ["O", 0.7999, 0.1962, 0.6561], ["O", 0.9008, 0.0906, 0.7636], ["Si", 0.5004, 0.6982, 0.9464], ["Al", 0.8648, 0.4982, 0.9447], ["O", 0.1722, 0.0313, 0.9235], ["O", 0.1895, 0.7055, 0.9185], ["Al", 0.1303, 0.9689, 0.887]]}, "definitions": "The barrier for holes is the channel's valence edge less the insulator's, and that for electrons is the insulator's conduction edge less the channel's. By our own rule, the glass's valence edge passes over one filled level for every 20 anions, which in oxides usually puts it 0.2 to 0.7 eV under the highest, and with nitrogen can put it further. Its conduction edge passes over up to as many empty levels that are spread over fewer than ten atoms.", "run_times": ["r²SCAN and HSE06 on the channel's crystal (4 atoms): 11 s on 16 vCPUs (Intel Xeon).", "melt, quench and vibrations of the glass with PET-MAD, 6 runs (129 atoms): 1,195 to 3,846 s each on 4 vCPUs (AMD EPYC, Intel Xeon).", "r²SCAN relaxation of the glass in the DFT code, 6 runs (129 atoms): 140 to 285 s each on 16 vCPUs (AMD EPYC, Intel Xeon).", "levels of the glass in the DFT code, once with HSE06 and twice with dielectric-dependent PBE0, 6 runs (129 atoms): 256 to 453 s each on 16 vCPUs (AMD EPYC, Intel Xeon).", "melt and quench of the insulator on the channel with PET-MAD, 10 runs (305 atoms): 853 to 3,348 s each on 16 vCPUs (AMD EPYC, Intel Xeon).", "r²SCAN relaxation of the stack in the DFT code, 10 runs (395 atoms): 332 to 582 s each on 16 vCPUs (AMD EPYC, Intel Xeon)."]}